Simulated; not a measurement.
{"formula": "ZnSnP2", "space_group": "I-42d", "property": "point defect", "of": {"defect": "P vacancy"}, "method": {"name": "r²SCAN supercell at one k-point, searched from several starting structures in PBEsol, corrected for its size, and set against HSE06's band edges", "program": "VASP 6.6.1, with our DFT code for the band edges and the permittivity, and pydefect 0.10.1 for the correction", "known_error": "Seven anion vacancies' levels were 0.6 eV from measured ones on average; formation energies were 0.5 eV off for Schottky and Frenkel pairs, nearly all in halides, and a like calculation of neutral oxygen vacancies was 0.8 eV off."}, "notes": ["Charges from +3 to −1 were calculated, in a supercell of 48 atoms whose images lie 10.6 Å apart. There, at one mean-value k-point, away from Γ, VASP relaxed twelve defect structures with PBEsol, and then, with r²SCAN, the best at each charge that the defect held. A relaxation stops, often at its first step in the second functional, once it is predicted to gain under 4 meV more in the first or 8 meV in the second, and that gain is counted. One that runs out of steps may have up to 50 meV left. The size correction (after Kumagai and Oba) uses a static permittivity of 12.7 to 13.0 by axis.", "The remaining notes are on the crystal's structure and ground state.", "The gap in r²SCAN is typically 20 to 30% too narrow, by our tests."], "structure": {"cell": {"a": 5.65, "c": 11.325}, "sites": [["Zn", "4a", 0, 0, 0], ["Sn", "4b", 0, 0, 0.5], ["P", "8d", 0.2283, 0.25, 0.125]], "relaxed_in": "r²SCAN", "starting_structure": "a calculated one from the Materials Project"}, "values": {"host_band_gap_eV": 1.67, "stable_charges": [1, 0, -1], "transition_levels": [{"charges": "+1/0", "above_valence_band_eV": 0.5, "below_conduction_band_eV": 1.17}, {"charges": "0/-1", "above_valence_band_eV": 0.93, "below_conduction_band_eV": 0.74}], "formation_energy_with_fermi_level_at_valence_band_top_eV": {"+1": 0.97, "0": 1.48, "-1": 2.41}, "formation_energy_with_fermi_level_in_mid_gap_eV": 1.48, "growth_for_these_energies": {"favours_the_defect": "most", "chemical_potentials_from_elements_at_0_K_eV": {"P": -0.48}, "in_equilibrium_with": ["elemental Sn", "solid Zn₃P₂ from the Materials Project"]}, "opposite_growth": {"chemical_potentials_from_elements_at_0_K_eV": {"P": -0.03}, "in_equilibrium_with": ["solid ZnSnP₁₄ from the Materials Project"], "adds_to_formation_energy_eV": 0.45}, "unpaired_electrons": {"+1": 0, "0": 1, "-1": 0}, "capture_of_a_carrier": {"charge_before": -1, "captures": "hole", "zero_phonon_line_eV": 0.93, "relaxation_energy_eV": 0.19, "mean_phonon_energy_meV": 22, "huang_rhys_factor": 8.6, "classical_barrier_to_nonradiative_capture_eV": 0.72, "emission_peak_if_radiative_eV": 0.74, "emission_width_at_300_K_eV": 0.24}}, "ground_state": {"method": "r²SCAN", "program": "our DFT code", "energy_above_hull_meV_per_atom": 0, "magnetic_order": "none"}, "notes_on_the_results": {"notes": ["Aligned by the mean electrostatic potential, HSE06's valence-band top lies 0.28 eV below r²SCAN's, and its conduction-band bottom 0.14 eV above r²SCAN's, whose gap is 1.25 eV with the supercell's settings. These values leave out spin–orbit coupling, which narrows the ground state's gap by 0.02 eV. Unless it is said below, a deep level stays put while those edges move, so its depth changes by that edge's shift.", "At a charge of +1, its 2 nearest Zn (at first 2.38 Å away) move about 0.45 Å outwards, and its 2 nearest Sn (at first 2.52 Å away) move about 0.25 Å inwards. At a charge of 0, with one unpaired electron and 67% of the atoms' spin on two Sn and two P, its 2 nearest Zn (at first 2.38 Å away) move about 0.4 Å outwards, and its 2 nearest Sn (at first 2.52 Å away) move about 0.35 Å inwards. At a charge of −1, its 2 nearest Zn (at first 2.38 Å away) move about 0.35 Å outwards, and its 2 nearest Sn (at first 2.52 Å away) move about 0.4 Å inwards.", "At a charge of −1 the defect can capture a hole from the valence-band top, which frees 0.93 eV. The atoms then move, by 3.3 amu^½ Å in mass-weighted distance, and give 0.19 eV to phonons, so the emission peaks at 0.74 eV. Of that relaxation, 0.03 eV is the correction for the cell's size, mostly for the ions' polarisation beyond it. The motion and its forces are only those within the cell. By the forces that set off that motion, the phonons' mean energy is 22 meV, and so the Huang–Rhys factor is 8.6. That makes the band 0.15 eV wide at half its height in the cold, and 0.24 eV at 300 K. The two states' parabolas cross 0.72 eV up, which is the classical barrier to capture without light. Any error in HSE06's gap passes into these energies. Stiff modes rule the phonons' mean energy, so the Huang–Rhys factor is a lower bound. In our tests in GaN, this method's emission peaks were 0.15 to 0.9 eV too low."]}, "run_times": {"this_property": ["Our DFT code, r²SCAN single point (8 atoms, 75 k-points): 4 s on 4 vCPUs (AMD EPYC 9R45).", "Our DFT code, HSE06 single point with band energies (8 atoms, 75 k-points, bands at 2 k-points): 29 s on 16 vCPUs (AMD EPYC).", "Our DFT code, r²SCAN single point with band energies (8 atoms, 5×5×5 k-mesh, bands at 4 k-points): 10 s on 4 vCPUs (AMD EPYC).", "Our DFT code, r²SCAN DFPT Γ-point phonons, permittivity and Born charges with their ground state (8 atoms, 147 k-points, 8×8×8 k-mesh for the density and further k-points of its own for the field's response): 30 s on 16 vCPUs (AMD EPYC).", "pydefect, finite-size charge corrections, 12 runs: 2 s each on 4 vCPUs, summing to 24 s.", "Its runs, timed or not, include those on the perfect crystal, and any on an element, but not those behind its hull of competing phases."]}}